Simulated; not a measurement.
{"formula": "K3Ti8O17", "space_group": "Cm", "property": "magnetic ground state among collinear orders", "method": {"name": "r²SCAN+U (U = 1.4 eV on Ti)", "program": "dft", "known_error": "On oxides and halides with a U in our tests, it told rightly whether a magnet has a net moment or is an antiferromagnet in 158 of 184, missed measured ordered moments by 0.3 μB on average, and gave an order to 10 of 11 that really have none. Its competing phases and elements may have used any of our builds. Put on one zero, their energies agreed within 0.13 meV per atom in nine of ten, but about one magnetic run in fifty ended in another state."}, "notes": ["The moments are spins alone, and a site's is that within a sphere whose radius is about 0.4 of its atom's shortest bond.", "A label such as Ti4 counts that element's sites, in the structure's order.", "A U can give moments to a compound with one d electron that really has none, as it does the metal SrVO₃, and VO₂, whose ions really pair."], "caution": "Some of these results are doubtful; see the notes after them.", "values": {"magnetic_order": "ferromagnetic", "kind_of_order_is_decided_in_this_method": false, "net_moment_μB_per_formula_unit": 1.0, "magnetisation_T": 0.032, "site_moments_μB": {"Ti4": 0.1, "Ti5": 0.56, "Ti8": 0.05, "O9": -0.04}, "list_of_orders": [{"order": "spins opposed in none of the Ti5–Ti5 pairs at 3.81 Å, none at 8.10 Å and all at 12.11 Å", "energy_meV_per_magnetic_atom": 0.0}, {"order": "parallel spins", "energy_meV_per_magnetic_atom": 0}, {"order": "spins opposed in none of the Ti5–Ti5 pairs at 3.81 Å, all at 8.10 Å and all at 12.11 Å", "energy_meV_per_magnetic_atom": 0.4}, {"order": "spins opposed in none of the Ti5–Ti5 pairs at 3.81 Å, all at 8.10 Å and none at 12.11 Å", "energy_meV_per_magnetic_atom": 0.4}, {"order": "spins opposed in all of the Ti5–Ti5 pairs at 3.81 Å, half at 8.10 Å and all at 12.11 Å", "energy_meV_per_magnetic_atom": 1.1}]}, "structure": {"cell": {"a": 15.746, "b": 3.805, "c": 12.107, "beta": 94.95}, "sites": [["K", "2a", 0, 0, 0], ["K", "2a", 0.0484, 0, 0.2918], ["K", "2a", 0.1159, 0, 0.6584], ["Ti", "2a", 0.3153, 0, 0.0049], ["Ti", "2a", 0.3593, 0, 0.2588], ["Ti", "2a", 0.4067, 0, 0.5098], ["Ti", "2a", 0.4491, 0, 0.7643], ["Ti", "2a", 0.6705, 0, 0.9098], ["Ti", "2a", 0.7094, 0, 0.1603], ["Ti", "2a", 0.7547, 0, 0.4143], ["Ti", "2a", 0.8012, 0, 0.6675], ["O", "2a", 0.1973, 0, 0.9275], ["O", "2a", 0.2433, 0, 0.1622], ["O", "2a", 0.2853, 0, 0.4032], ["O", "2a", 0.3303, 0, 0.6486], ["O", "2a", 0.3849, 0, 0.8999], ["O", "2a", 0.4077, 0, 0.1291], ["O", "2a", 0.4503, 0, 0.3699], ["O", "2a", 0.4939, 0, 0.6119], ["O", "2a", 0.5541, 0, 0.8342], ["O", "2a", 0.6177, 0, 0.0677], ["O", "2a", 0.666, 0, 0.3013], ["O", "2a", 0.7093, 0, 0.5443], ["O", "2a", 0.7305, 0, 0.7694], ["O", "2a", 0.7879, 0, 0.0255], ["O", "2a", 0.8319, 0, 0.2696], ["O", "2a", 0.873, 0, 0.5095], ["O", "2a", 0.9205, 0, 0.7494]], "relaxed_in": "r²SCAN+U (U = 1.4 eV on Ti)", "starting_structure": "a calculated one from the Materials Project"}, "ground_state": {"method": "r²SCAN+U", "program": "dft", "energy_above_hull_meV_per_atom": 0}, "notes_on_the_results": {"notes": ["By their coarse meshes of k-points, the list's energies can be several meV off.", "The magnetic order is undecided, since the lowest states are too close to rank with confidence. One of them has opposed spins and no net moment, and the values are for another. The pairs that O bridges at over 140° are Ti–O–Ti at 3.81 Å (153°).", "This is the lowest state found from seven collinear starts. The list's distances and energies, per magnetic atom, are from rougher runs with fewer k-points, on the structure relaxed from parallel spins. With the full k-points, and relaxed only where that promised a gain, the best other state lies within 0.1 meV per magnetic atom of it. The list leaves out further states, from +1.1 up. The atoms that count as magnetic here are 1/8 of the Ti.", "The electrons with a U may settle in several states, and this is the lowest that a search found in this cell."]}}